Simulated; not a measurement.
{"formula": "BaPdPtAl2", "space_group": "P4/nmm", "property": "optical response and colour of a metal", "method": {"name": "r²SCAN", "program": "dft", "known_error": "In our tests on 21 metals, its reflectance near 633 nm missed the measured one by 4 percentage points in the median, but by 19 to 28 in copper, TiN and AuAl₂, and in an earlier test by 38 in VN."}, "notes": ["The spectrum is that of independent particles, without local fields or spin–orbit coupling. The free electrons' damping isn't calculated, but taken as 0.1 eV. The transitions between bands are smeared by 0.1 eV, and their lifetimes, which would smooth peaks and dips, are left out.", "A reflectance is a flat surface's at normal incidence, and the colour is that of its mirror reflection in daylight. They and ε are means over polarisations. The film is free-standing and has that mean ε, and the sunlight is AM1.5G. The sphere is far smaller than the wavelength, and a value for a range is a mean over photon energy. The dip is the lowest clear local minimum from 390 to 750 nm, and its place is only rough.", "The lowest plasmon is taken as the first energy at which ε₁ rises through zero with an ε₂ under 2, or under 5 if that zero is sharp. The strongest peak of energy loss can lie far higher. Over 8 eV ε₁ often grazes zero, so the plasmon can be many eV wide, and another zero could have counted. Its energy hasn't been tested against measurement."], "values": {"unscreened_plasma_energy_of_free_electrons_eV": 4.57, "least_unscreened_plasma_energy_over_polarisations_eV": 3.01, "polarisation_of_plasmon_and_onset": "across c", "lowest_plasmon_eV": 12.01, "interband_onset_eV": null, "reflectance_percent": {"450 nm": 53, "550 nm": 64, "633 nm": 65, "650 nm": 66}, "permittivity_at_633_nm": {"ε1": -9.5, "ε2": 13}, "dip_in_reflectance": {"wavelength_nm": 410, "reflectance_percent": 31}, "interband_ε2": {"0.5 eV": 64, "0.75 eV": 40, "1 eV": 35, "1.25 eV": 31, "1.5 eV": 21, "2 eV": 12, "3 eV": 5.0, "5 eV": 5.2}, "plasmonic_quality_−ε1/ε2_at_633_nm": 0.72, "colour_CIELAB": {"L*": 84, "a*": -4, "b*": 11, "C*": 11}, "sunlight_absorbed_by_an_opaque_piece_percent": 34, "daylight_through_a_10_nm_film_percent": 36, "width_of_hyperbolic_range_eV": 0.0, "absorption_of_a_small_sphere_in_water_um2_per_um3": {"400 to 700 nm": 31, "700 to 1350 nm": 5.1}, "mean_interband_ε2_from_800_to_2500_nm": 36}, "structure": {"origin_choice": 2, "cell": {"a": 4.519, "c": 10.334}, "sites": [["Ba", "2c", 0.25, 0.25, 0.2441], ["Pd", "2a", 0.75, 0.25, 0], ["Pt", "2c", 0.25, 0.25, 0.6245], ["Al", "2b", 0.75, 0.25, 0.5], ["Al", "2c", 0.25, 0.25, 0.8854]], "relaxed_in": "r²SCAN", "starting_structure": "a calculated one from the Open Quantum Materials Database"}, "ground_state": {"method": "r²SCAN", "program": "dft", "energy_above_hull_meV_per_atom": 71, "magnetic_order": "none"}, "notes_on_the_results": {"notes": ["The free electrons' plasma energy is 4.57 eV (5.2 across c and 3.0 along c). The plasmon is given for light polarised across c, where the crystal conducts best. That polarisation's ε₁ first rises through zero at 6.05 eV, but with an ε₂ of 3.5 that is too damped to count as a plasmon. With such a loss a zero counts only if its width is under a fifth of its energy, and this one's width is 3.79 eV. The lowest zero that is sharp, or has little loss, is the plasmon at 12.01 eV. By axis, the lowest plasmons are: none under 8 eV (a zero at 6.05 eV is too damped) across c and 2.91 eV (a zero at 0.56 eV is too damped) along c.", "Up to 8 eV, the mean ε₂ of the transitions between bands has a local peak of 7.9 at 3.5 eV. For light polarised across c, the ε₂ of the transitions between bands is already over 1 at 0.3 eV, the lowest energy that is looked at, so no onset is given. A clear window, in which it stays under 1 just above the plasmon, is looked for only where the plasmon lies under 5 eV.", "At 633 nm, by axis, ε is −7.2 + 14i across c and −14 + 11i along c. Depending on the polarisation, it reflects 60% across c and 74% along c, a contrast of 14 points.", "Between 0.5 and 5 eV, a small sphere of it in water absorbs with its most prominent peak at 2.78 eV, where its cross-section for each volume is 61 μm² per μm³ and ε is −2.1 + 3.1i for the polarisation that absorbs most. By 5 eV that cross-section has risen further, to 74. The sphere's plasmon needs ε₁ near −3.5 and a small ε₂.", "From 2.91 eV to 4.49 eV, ε₁ is negative for one polarisation and positive for another, and that is the widest of several such stretches. But to count as hyperbolic it has to be larger in size than ε₂ in both, and no such range is 0.05 eV wide. Within that stretch it comes nearest at 2.96 eV, where ε is −1.3 + 5.5i across c and 0.90 + 3.4i along c."]}, "run_times": {"this_property": ["r²SCAN single point with independent-particle optics (10 atoms, 294 k-points, 147-point k-mesh for the optics, 147 bands, k·p interpolation between the k-points): 2.4 min on 4 vCPUs (Intel Xeon)."]}}